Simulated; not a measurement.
{"formula": "Rh4CuAl5", "space_group": "P4/mmm", "property": "relaxed structure and formation energy", "method": {"name": "r²SCAN", "program": "dft", "known_error": "On alloys and other crystals with few anions or none in our tests, it missed measured formation enthalpies by 0.05 eV per atom and volumes by 1.5% on average. Its competing phases and elements may have used any of our builds. Put on one zero, their energies agreed within 0.13 meV per atom in nine of ten, but about one magnetic run in fifty ended in another state."}, "notes": ["A learned potential took the relaxation's first steps, and DFT finished it. No distortion of lower symmetry was looked for, except any that an order of spins or orbitals brings, so the crystal may be unstable against one.", "The hull is built from a list of measured and predicted phases of these elements, in the same method. Most of those were relaxed by a learned potential and then loosely by DFT, which in a few left the potential's cell as it was.", "In our tests the cohesive energies of 22 transition metals missed by 0.4 eV per atom on average, and a compound carries its elements' errors in proportion.", "The states at the Fermi level are averaged over about 0.1 eV.", "A label such as Rh1 counts that element's sites, in the structure's order.", "The formation energy is relative to fcc Rh, fcc Cu and fcc Al.", "Our list of phases has no other structure of this formula, so none was compared."], "values": {"formation_energy_eV_per_atom": -0.984, "energy_above_hull_meV_per_atom": 18, "cohesive_energy_eV_per_atom": 5.35, "band_gap_eV": 0.0, "states_at_fermi_level_per_eV_per_atom": 0.21, "unenhanced_sommerfeld_coefficient_mJ_per_K2_per_mol_of_atoms": 0.5, "density_g_per_cm3": 7.7, "volume_Å3_per_atom": 13.15, "magnetic_order": "none", "dimensions_of_bonding": 3, "is_polar": false, "nearest_neighbours_Å": {"Cu–Al": 2.57, "Rh–Al": 2.57}, "neighbours": {"Rh1": "8 Al (4 at 2.57 and 4 at 2.58 Å), 5 Rh (4 at 2.96 and 1 at 3.01 Å) and 1 Cu at 2.97 Å", "Rh2": "8 Al at 2.58 Å and 6 Rh (4 at 2.96, 1 at 2.99 and 1 at 3.01 Å)", "Cu": "8 Al at 2.57 Å, 4 Cu at 2.96 Å and 2 Rh at 2.97 Å", "Al1": "8 Rh at 2.58 Å and 6 Al (4 at 2.96 and 2 at 3.01 Å)", "Al2": "4 Cu at 2.57 Å, 4 Rh at 2.57 Å and 6 Al (5 at 2.96 and 1 at 3.00 Å)", "Al3": "8 Rh at 2.58 Å and 6 Al (4 at 2.96, 1 at 3.00 and 1 at 3.01 Å)"}, "lowest_mixture_of_other_formulas": [{"formula": "RhAl", "space_group": "Pm-3m", "share_of_atoms": 0.6, "formation_energy_eV_per_atom": -1.167, "structure_is_from": "the Materials Project"}, {"formula": "RhCuAl2", "space_group": "Cmme", "share_of_atoms": 0.4, "formation_energy_eV_per_atom": -0.754, "structure_is_by_analogy": true}], "energy_above_that_mixture_meV_per_atom": 18}, "structure": {"cell": {"a": 2.965, "c": 14.963}, "sites": [["Rh", "2g", 0, 0, 0.1986], ["Rh", "2g", 0, 0, 0.4], ["Cu", "1a", 0, 0, 0], ["Al", "1d", 0.5, 0.5, 0.5], ["Al", "2h", 0.5, 0.5, 0.0988], ["Al", "2h", 0.5, 0.5, 0.299]], "relaxed_in": "r²SCAN", "before_relaxation": {"source": "a calculated one from the Open Quantum Materials Database", "space_group": "P4/mmm", "cell": {"a": 2.987, "c": 15.107}, "sites": [["Rh", "2g", 0, 0, 0.1987], ["Rh", "2g", 0, 0, 0.4001], ["Cu", "1a", 0, 0, 0], ["Al", "1d", 0.5, 0.5, 0.5], ["Al", "2h", 0.5, 0.5, 0.0992], ["Al", "2h", 0.5, 0.5, 0.2992]]}}, "notes_on_the_results": {"notes": ["The relaxed crystal is itself among the listed phases, one from OQMD.", "No lower state came from starting with parallel spins.", "Its electrons could fill whole bands, but these overlap the next by at least 1.14 eV."]}, "run_times": {"relaxation_and_ground_state": ["The learned potential PET-MAD, first guess at the structure, which DFT may not use (10 atoms): 10 s on 4 vCPUs (Intel Xeon).", "r²SCAN single point, 5 runs (10 atoms): from 9 s (288 k-points, light settings) to 18 s (676 k-points) on 4 vCPUs (AMD EPYC), summing to 67 s.", "r²SCAN relaxation, 2 runs (10 atoms): 8 s (324 k-points, 5 steps) and 11 s (676 k-points, 4 steps) on 16 vCPUs (AMD EPYC).", "r²SCAN single point with band energies (10 atoms, 507 k-points, bands at 169 k-points): 9 s on 16 vCPUs (AMD EPYC).", "Together these used 13 vCPU-minutes."]}}